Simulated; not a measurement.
{"formula": "YCo2Al3", "space_group": "Imma", "property": "Bader charges", "method": {"name": "r²SCAN, with Bader's analysis of the density", "program": "our DFT code", "known_error": "In our tests on over 100 crystals, our DFT code's and VASP's mean charges of an element differed by 0.01 e in the median, and by about 0.3 e at most, in perchlorates, where our DFT code's match a calculation with all the electrons."}, "notes": ["Sites are numbered by element in the order of the structure's list, and are given only where an element's atoms differ by 0.05 e or more.", "A Bader charge is not an oxidation state: in a salt it's usually smaller, and in an alloy it also counts how the atoms share the space.", "Our own script averages the atoms' charges, and gives any maximum of the density on a bond between two like atoms of a non-metal or metalloid to those atoms.", "Electrons between the atoms, as in an electride, count as an atom's unless the density has a maximum there.", "The remaining notes are on the crystal's structure and ground state.", "r²SCAN puts the magnetic metals Cr, Fe and Co too low in energy beside many of their compounds, so one that has been made can seem unstable, most of all where that element is among its competing phases.", "r²SCAN can give a metal moments that are too large, or that the real one lacks, and can choose the wrong order."], "caution": "The crystal's structure or ground state is in some doubt; see the notes after the results.", "values": {"mean_charges_e": {"Y": 1.64, "Co": -2.34, "Al": 1.01}, "charges_of_unlike_sites_e": {"Al1": 0.88, "Al2": 1.08}, "mean_basin_volumes_Å3": {"Y": 15.6, "Co": 22.9, "Al": 11.3}}, "structure": {"cell": {"a": 7.954, "b": 9.163, "c": 5.228}, "sites": [["Y", "4e", 0, 0.25, 0.7386], ["Co", "8h", 0, 0.078, 0.2266], ["Al", "4c", 0.25, 0.25, 0.25], ["Al", "8f", 0.2568, 0, 0]], "relaxed_in": "r²SCAN", "starting_structure": "a calculated one from the Alexandria database"}, "ground_state": {"method": "r²SCAN", "program": "our DFT code", "energy_above_hull_meV_per_atom": 78, "magnetic_order": "ferromagnetic", "kind_of_order_is_decided_in_this_method": false}, "notes_on_the_results": {"notes": ["The remaining notes are on the crystal's structure and ground state.", "The crystal's relaxation began in space group P6/mmm with 6 atoms in the primitive cell, and didn't keep that symmetry.", "Another structure of this formula, one built by analogy with a form of YNi₂Al₃, in space group P6/mmm, lies 20 meV per atom below the crystal.", "The magnetic order is undecided, since an order that lay near or below parallel spins in rougher runs has no final run on this structure."]}, "run_times": {"this_property": ["Our DFT code, r²SCAN single point with Bader charges (24 atoms, 576 k-points, spin-polarised): 8.2 min on 16 vCPUs (Intel Xeon)."]}}